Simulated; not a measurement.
{"series": "the passivants of one O vacancy (at O110, a vacancy of O) in a stack of HfSiO₄ on Si(001), by the passivant", "what_changes": "the passivant", "about": "These values are gathered from the members' own records, and the series may have further members that aren't given here. A pair of members is compared in the methods that have both. The methods disagree on it if two put it in opposite orders, each by more than any stated margin, and it's otherwise too close to tell if one is within that margin. Signs are counted likewise. A percentage is null where the mean size is within the margin. Agreement between methods doesn't show that they're right.", "quantities": [{"quantity": "the binding energy against the free atoms or radicals, in eV, with the Fermi level at mid-gap in Si", "methods_and_checks": ["Plane-wave PAW DFT, with waves that fade out about a cutoff of 510 eV and end at 561, the one k-point (¼, ¼, ¼) and 0.01 eV of Gaussian smearing. The meta-GGA r²SCAN and the screened hybrid HSE06 each relaxed all the atoms, at a fixed lattice. The learned potential PET-MAD proposed the forms. Each defect is in its lowest held charge, and a group such as OH is whole unless a note says otherwise. A layer's band edges are calculated apart, in the same functional on a k-mesh, and lined up by the potential at its inner atoms. They are the bulk material's, and lack a thin layer's confinement, though a monolayer's are those of the lone sheet. A crystal's have r²SCAN's shift from spin–orbit coupling, which nothing else has, and a glass's lie in the tails of its bands. Against 10 measured activation energies of H₂'s reaction with dangling bonds and of the H's loss, with zero-point terms, HSE06 was 0.35 eV off on average (16% of their size). That missed our marks, but beat predicting no change between like cases. The others' mean misses were: HISS 0.36 eV (17%), r²SCAN 0.39 eV (18%). At the Si and Ge of a channel, its barriers counted from H₂ in the gas were on average 0.33 eV too low (21%), and its energies to free an H atom 0.48 eV too high (18%). Some of the measured barriers count from H₂ dissolved in the oxide, which could move that first error by 0.1 eV (6%) either way. Those are all in Si, SiGe, SiC or SiO₂, and no other material's, passivant's or step's energy was checked. r²SCAN's anharmonic X–H stretches were on average 2.6% from 12 measured ones, some of them on free surfaces. That failed our check, as it did no better between like cases than predicting no change. Against 10 measured levels of dangling bonds at Si and SiC under SiO₂, HSE06 was 0.58 eV off on average (28% of the gap). That failed our check, as it did no better between like cases than predicting no change. On Si its +1/0 levels were on average 0.31 eV too low (28%), and its 0/−1 levels 0.13 eV too high (12%). On SiC those of a C adatom over a second-layer C, which may not be the measured centre, were 2.01 eV too high (62%). Against 46 measured levels of main-group defects in bulk crystals, placed in the middle of such stacks' channels, HSE06 gave a value for 43, and was 0.13 eV off on average (7% of the gap). That missed our marks, but beat predicting no change between like cases. Against 24 measured levels of transition metals placed likewise, HSE06 was 0.18 eV off on average (13% of the gap). That passed our check. Against 9 measured levels in insulators, which are less surely assigned, HSE06 gave a value for 7, and was 0.54 eV off on average (8% of the insulator's calculated gap), mostly too low. That missed our marks, but beat predicting no change between like cases. Against 36 measured valence offsets at insulators, HSE06 was 0.73 eV off on average (36% of their size), mostly too low. That missed our marks, but beat predicting no change between like cases. HSE06's isotropic hyperfine couplings were a median of 22% from 9 measured ones. That missed our marks, but beat predicting no change between like cases."], "members": [{"member": "2 F", "HSE06": 10.1, "HISS": 10.42, "r²SCAN": 10.66}, {"member": "Cl", "note": "At mid-gap HSE06 has the charge 0 when bare, and +1 with the passivant.", "HSE06": 2.51, "HISS": 2.63, "r²SCAN": 2.65}, {"member": "F", "note": "At mid-gap HSE06 has the charge 0 when bare, and +1 with the passivant.", "HSE06": 5.3, "HISS": 5.55, "r²SCAN": 5.42}, {"member": "H", "note": "At mid-gap HSE06 has the charge 0 when bare, and +1 with the passivant.", "HSE06": 2.58, "HISS": 2.72, "r²SCAN": 2.58}], "agreement": {"margin": 0.05, "all methods": {"on_each_member's_sign": {"agree": 4, "disagree": 0}, "on_each_pair's_order": {"agree": 5, "disagree": 1}}, "HISS against HSE06": {"on_each_member's_sign": {"agree": 4, "disagree": 0}, "on_each_pair's_order": {"agree": 6, "disagree": 0}, "mean_difference": 0.208, "mean_absolute_difference_as_percent_of_the_mean_size": 4.1, "mean_absolute_difference_in_changes_between_members_as_percent_of_their_mean_size": 2.8}, "r²SCAN against HSE06": {"on_each_member's_sign": {"agree": 4, "disagree": 0}, "on_each_pair's_order": {"agree": 5, "disagree": 1}, "mean_difference": 0.205, "mean_absolute_difference_as_percent_of_the_mean_size": 4.0, "mean_absolute_difference_in_changes_between_members_as_percent_of_their_mean_size": 6.7}}}, {"quantity": "the energy that passivation takes up, in eV, with atoms exchanged with their elements and the Fermi level at mid-gap in Si", "methods_and_checks": ["Plane-wave PAW DFT, with waves that fade out about a cutoff of 510 eV and end at 561, the one k-point (¼, ¼, ¼) and 0.01 eV of Gaussian smearing. The meta-GGA r²SCAN and the screened hybrid HSE06 each relaxed all the atoms, at a fixed lattice. The learned potential PET-MAD proposed the forms. Each defect is in its lowest held charge, and a group such as OH is whole unless a note says otherwise. A layer's band edges are calculated apart, in the same functional on a k-mesh, and lined up by the potential at its inner atoms. They are the bulk material's, and lack a thin layer's confinement, though a monolayer's are those of the lone sheet. A crystal's have r²SCAN's shift from spin–orbit coupling, which nothing else has, and a glass's lie in the tails of its bands. Against 10 measured activation energies of H₂'s reaction with dangling bonds and of the H's loss, with zero-point terms, HSE06 was 0.35 eV off on average (16% of their size). That missed our marks, but beat predicting no change between like cases. The others' mean misses were: HISS 0.36 eV (17%), r²SCAN 0.39 eV (18%). At the Si and Ge of a channel, its barriers counted from H₂ in the gas were on average 0.33 eV too low (21%), and its energies to free an H atom 0.48 eV too high (18%). Some of the measured barriers count from H₂ dissolved in the oxide, which could move that first error by 0.1 eV (6%) either way. Those are all in Si, SiGe, SiC or SiO₂, and no other material's, passivant's or step's energy was checked. r²SCAN's anharmonic X–H stretches were on average 2.6% from 12 measured ones, some of them on free surfaces. That failed our check, as it did no better between like cases than predicting no change. Against 10 measured levels of dangling bonds at Si and SiC under SiO₂, HSE06 was 0.58 eV off on average (28% of the gap). That failed our check, as it did no better between like cases than predicting no change. On Si its +1/0 levels were on average 0.31 eV too low (28%), and its 0/−1 levels 0.13 eV too high (12%). On SiC those of a C adatom over a second-layer C, which may not be the measured centre, were 2.01 eV too high (62%). Against 46 measured levels of main-group defects in bulk crystals, placed in the middle of such stacks' channels, HSE06 gave a value for 43, and was 0.13 eV off on average (7% of the gap). That missed our marks, but beat predicting no change between like cases. Against 24 measured levels of transition metals placed likewise, HSE06 was 0.18 eV off on average (13% of the gap). That passed our check. Against 9 measured levels in insulators, which are less surely assigned, HSE06 gave a value for 7, and was 0.54 eV off on average (8% of the insulator's calculated gap), mostly too low. That missed our marks, but beat predicting no change between like cases. Against 36 measured valence offsets at insulators, HSE06 was 0.73 eV off on average (36% of their size), mostly too low. That missed our marks, but beat predicting no change between like cases. HSE06's isotropic hyperfine couplings were a median of 22% from 9 measured ones. That missed our marks, but beat predicting no change between like cases."], "members": [{"member": "2 F", "HSE06": -8.55, "HISS": -9.12, "r²SCAN": -8.95}, {"member": "2 H", "note": "In HSE06's charge 0 the added atoms are a molecule, H₂, with no bond to the stack. So they don't passivate it, and their binding energy is that molecule's own bond, less the cost of its place there.", "HSE06": 0.11, "HISS": 0.03, "r²SCAN": 0.08}, {"member": "Cl", "note": "At mid-gap HSE06 has the charge 0 when bare, and +1 with the passivant.", "HSE06": -1.21, "HISS": -1.43, "r²SCAN": -1.35}, {"member": "F", "note": "At mid-gap HSE06 has the charge 0 when bare, and +1 with the passivant.", "HSE06": -4.52, "HISS": -4.91, "r²SCAN": -4.56}, {"member": "H", "note": "At mid-gap HSE06 has the charge 0 when bare, and +1 with the passivant.", "HSE06": -0.32, "HISS": -0.46, "r²SCAN": -0.25}], "agreement": {"margin": 0.05, "all methods": {"on_each_member's_sign": {"agree": 4, "disagree": 0, "too_close_to_tell": 1}, "on_each_pair's_order": {"agree": 10, "disagree": 0}}, "HISS against HSE06": {"on_each_member's_sign": {"agree": 4, "disagree": 0, "too_close_to_tell": 1}, "on_each_pair's_order": {"agree": 10, "disagree": 0}, "mean_difference": -0.28, "mean_absolute_difference_as_percent_of_the_mean_size": 9.5, "mean_absolute_difference_in_changes_between_members_as_percent_of_their_mean_size": 5.7}, "r²SCAN against HSE06": {"on_each_member's_sign": {"agree": 5, "disagree": 0}, "on_each_pair's_order": {"agree": 10, "disagree": 0}, "mean_difference": -0.108, "mean_absolute_difference_as_percent_of_the_mean_size": 4.6, "mean_absolute_difference_in_changes_between_members_as_percent_of_their_mean_size": 4.9}}}]}